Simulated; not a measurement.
{"formula": "RbKNa2Li12Si4O16", "space_group": "I4/m", "property": "electric field gradients and quadrupole couplings", "method": {"name": "r²SCAN", "program": "dft", "known_error": "In our tests on 74 crystals, 83 quadrupole couplings of various elements lay typically 10% from the measured ones, and within 25% four times in five, though small ones can be far off."}, "notes": ["The gradients are for atoms at rest. Vzz is the tensor's principal value of largest size. A coupling is the size of eQVzz/h, for the isotope's tabulated quadrupole moment Q (Stone, IAEA, INDC(NDS)-0833, 2021). A site's number counts its element's sites in the structure's order.", "The remaining notes are on the crystal's structure and ground state.", "The gap in r²SCAN is typically 20 to 30% too narrow, by our tests."], "caution": "Some of these results are doubtful; see the notes after them.", "structure": {"cell": {"a": 10.96, "c": 6.287}, "sites": [["Rb", "2a", 0, 0, 0], ["K", "2b", 0, 0, 0.5], ["Na", "4d", 0, 0.5, 0.25], ["Li", "8h", 0.0744, 0.2879, 0], ["Li", "16i", 0.11, 0.7614, 0.2564], ["Si", "8h", 0.2165, 0.577, 0], ["O", "8h", 0.1015, 0.6715, 0], ["O", "8h", 0.1626, 0.4368, 0], ["O", "16i", 0.0905, 0.202, 0.2822]], "relaxed_in": "r²SCAN", "starting_structure": "a calculated one from the Open Quantum Materials Database"}, "values": {"sites": {"Rb": {"Vzz_1e21_V_per_m2": 0.58, "asymmetry": 0.0, "isotope": "87Rb", "quadrupole_coupling_size_MHz": 1.87, "highest_NQR_line_MHz": 0.936}, "K": {"Vzz_1e21_V_per_m2": 2.6, "asymmetry": 0.0, "isotope": "39K", "quadrupole_coupling_size_MHz": 3.79, "highest_NQR_line_MHz": 1.89}, "Na": {"Vzz_1e21_V_per_m2": -0.35, "asymmetry": 0.0, "Vzz_axis": "along c", "isotope": "23Na", "quadrupole_coupling_size_MHz": 0.892, "highest_NQR_line_MHz": 0.446}, "Li1": {"Vzz_1e21_V_per_m2": -0.083, "asymmetry": 0.83, "isotope": "7Li", "quadrupole_coupling_size_MHz": 0.08, "highest_NQR_line_MHz": 0.045}, "Li2": {"Vzz_1e21_V_per_m2": 0.28, "asymmetry": 0.47, "isotope": "7Li", "quadrupole_coupling_size_MHz": 0.266, "highest_NQR_line_MHz": 0.138}, "Si": {"Vzz_1e21_V_per_m2": 1.07, "asymmetry": 0.1}, "O1": {"Vzz_1e21_V_per_m2": 4.43, "asymmetry": 0.25, "isotope": "17O", "quadrupole_coupling_size_MHz": 2.74, "highest_NQR_line_MHz": 0.813}, "O2": {"Vzz_1e21_V_per_m2": 4.12, "asymmetry": 0.24, "isotope": "17O", "quadrupole_coupling_size_MHz": 2.55, "highest_NQR_line_MHz": 0.756}, "O3": {"Vzz_1e21_V_per_m2": 4.3, "asymmetry": 0.2, "isotope": "17O", "quadrupole_coupling_size_MHz": 2.66, "highest_NQR_line_MHz": 0.793}}}, "ground_state": {"method": "r²SCAN", "program": "dft", "energy_above_hull_meV_per_atom": 0, "magnetic_order": "none"}, "notes_on_the_results": {"notes": ["Where the asymmetry is near 1, Vzz's sign and axis say little."]}, "run_times": {"this_property": ["r²SCAN single point with electric field gradients (36 atoms, 96 k-points): 8 s on 16 vCPUs (Intel Xeon)."]}}